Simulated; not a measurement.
{"formula": "CaAlCmO4", "space_group": "I4mm", "property": "electric field gradients and quadrupole couplings", "method": {"name": "r²SCAN", "program": "dft", "known_error": "In our tests on 74 crystals, none a known magnet or with a U, 83 quadrupole couplings lay typically 10% from the measured ones, but small ones can be far off, and in four salts with nearly degenerate d orbitals Fe's Mössbauer splittings were mostly 1.6 to 3 times too large."}, "notes": ["The gradients are for atoms at rest. Vzz is the tensor's principal value of largest size. A coupling is the size of eQVzz/h, for the isotope's tabulated quadrupole moment Q (Stone, IAEA, INDC(NDS)-0833, 2021). A site's number counts its element's sites in the structure's order.", "Spin–orbit coupling is left out, which can move the gradients at and beside Cm. In our tests it moved some heavy elements' by next to nothing, and Bi's in Bi₂Se₃ by over half.", "The gradients are those of the magnetic state, whose order, uneven filling of the orbitals or slight distortion can give a site a gradient or an asymmetry that the structure's symmetry forbids. Where it makes a site's atoms differ, the largest is given. An NQR line leaves out the hyperfine field of that order, which would split it.", "The remaining notes are on the crystal's structure and ground state.", "Nearly all the compounds of Cm from which the hull is built are copies of like elements' compounds, so a missing competing phase is likelier than usual.", "The gap in r²SCAN is typically 20 to 30% too narrow, by our tests.", "With spin–orbit coupling a gap in r²SCAN is usually too narrow, so it needn't be nearer the real one than the gap without.", "r²SCAN can choose the wrong magnetic order, or give one to a crystal that really has none."], "structure": {"cell": {"a": 3.673, "c": 12.073}, "sites": [["Ca", "2a", 0, 0, 0], ["Al", "2a", 0, 0, 0.3659], ["Cm", "2a", 0, 0, 0.715], ["O", "2a", 0, 0, 0.1898], ["O", "2a", 0, 0, 0.5235], ["O", "4b", 0, 0.5, 0.3548]], "relaxed_in": "r²SCAN", "starting_structure": "a guess, made by putting other elements into another crystal's structure, with its cell estimated from like compounds, by learned potentials and a fit to DFT's volumes"}, "values": {"sites": {"Ca": {"Vzz_1e21_V_per_m2": -2.59, "asymmetry": 0.0, "isotope": "43Ca", "quadrupole_coupling_size_MHz": 2.56, "highest_NQR_line_MHz": 0.548}, "Al": {"Vzz_1e21_V_per_m2": 1.88, "asymmetry": 0.0, "Vzz_axis": "along c (towards a neighbouring O)", "isotope": "27Al", "quadrupole_coupling_size_MHz": 6.68, "highest_NQR_line_MHz": 2.0}, "Cm": {"Vzz_1e21_V_per_m2": null}, "O1": {"Vzz_1e21_V_per_m2": -1.68, "asymmetry": 0.0, "isotope": "17O", "quadrupole_coupling_size_MHz": 1.04, "highest_NQR_line_MHz": 0.312}, "O2": {"Vzz_1e21_V_per_m2": 0.44, "asymmetry": 0.01, "isotope": "17O", "quadrupole_coupling_size_MHz": 0.27, "highest_NQR_line_MHz": 0.081}, "O3": {"Vzz_1e21_V_per_m2": 1.95, "asymmetry": 0.68, "isotope": "17O", "quadrupole_coupling_size_MHz": 1.21, "highest_NQR_line_MHz": 0.336}}}, "ground_state": {"method": "r²SCAN", "program": "dft", "energy_above_hull_meV_per_atom": 0, "magnetic_order": "antiferromagnetic"}, "notes_on_the_results": {"notes": ["In 10²¹ V/m², Vzz comes out as −37.2 (asymmetry 0.00) at Cm. That isn't given as a value, since the f shell may be partly filled, and this calculation can't be relied on for which of its orbitals are filled.", "By Löwdin's projections, Al's p orbital along the axis of Vzz holds 0.46 electrons, and the two across it 0.46 each on average. These counts move charge from anions to cations, so they compare only between sites with like neighbours, and to about 0.03 electron. In our tests an imbalance of under 0.2 electron followed the gradient poorly."]}, "run_times": {"this_property": ["r²SCAN single point with electric field gradients (14 atoms, 256 k-points, spin-polarised): 13 s on 16 vCPUs (Intel Xeon).", "r²SCAN single point (14 atoms, 256 k-points, spin-polarised): 19 s on 16 vCPUs (Intel Xeon).", "Together these used 8.5 vCPU-minutes."]}}